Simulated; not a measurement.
{"formula": "Nb6MnRh", "space_group": "Pm-3", "property": "magnetic ground state among collinear orders", "method": {"name": "r²SCAN", "program": "dft", "known_error": "On metals of V to Ni other than oxides and halides in our tests, it told rightly whether a magnet has a net moment or is an antiferromagnet in 82 of 96, made strong magnets' net moments 14% too large on average, and gave moments to 13 of 22 that have no magnetic order. Its competing phases and elements may have used any of our builds. Put on one zero, their energies agreed within 0.13 meV per atom in nine of ten, but about one magnetic run in fifty ended in another state."}, "notes": ["The moments are spins alone, and a site's is that within a sphere whose radius is about 0.4 of its atom's shortest bond.", "Plain r²SCAN's moments in the antiferromagnetic metals that we tested were about right where the measured ones are large, but 1 to 2 μB too high where those are about 2 μB or less. Plain r²SCAN also gives moments, small or large, to many metals that have no magnetic order."], "caution": "Some of these results are doubtful; see the notes after them.", "values": {"magnetic_order": "antiferromagnetic", "kind_of_order_is_decided_in_this_method": true, "net_moment_μB_per_formula_unit": 0.0, "site_moments_μB": {"Mn": [3.31, -3.31]}, "list_of_orders": [{"order": "the ground state's order (spins opposed in all of the Mn–Mn pairs at 5.15 Å)", "energy_meV_per_magnetic_atom": -131}, {"order": "spins opposed in 2/3 of the Mn–Mn pairs at 5.15 Å", "energy_meV_per_magnetic_atom": -94}, {"order": "spins opposed in 1/3 of the Mn–Mn pairs at 5.15 Å", "energy_meV_per_magnetic_atom": -38}, {"order": "parallel spins", "energy_meV_per_magnetic_atom": 0}]}, "structure": {"cell": {"a": 5.153}, "sites": [["Nb", "6f", 0.2506, 0, 0.5], ["Mn", "1a", 0, 0, 0], ["Rh", "1b", 0.5, 0.5, 0.5]], "relaxed_in": "r²SCAN", "starting_structure": "a calculated one, made by putting other elements into a structure from the Materials Project or the Crystallography Open Database and relaxing it with the learned potential PET-OMat"}, "ground_state": {"method": "r²SCAN", "program": "dft", "energy_above_hull_meV_per_atom": 4}, "notes_on_the_results": {"notes": ["By their coarse meshes of k-points, the list's energies can be several meV off.", "Spins are opposed in all of the Mn–Mn pairs at 5.15 Å and in none at 7.29 Å. The spins form alternating (111) layers, 3.0 Å apart.", "This is the lowest state found from four collinear starts. The list's distances and energies, per Mn, are from rougher runs with fewer k-points, on the structure relaxed from parallel spins. With the full k-points, and relaxed only where that promised a gain, this state lies 128 meV per Mn below parallel spins. Relaxing this order promised next to no gain, so its structure is the one to which the parallel start relaxed."]}}